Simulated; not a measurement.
{"title": "Diffusion of Bi through MoSi₂, by Si vacancies", "series": ["Bi in silicides, on a non-metal's site", "Guests in MoSi₂, on the Si site"], "method": "Plane-wave PAW DFT in our DFT code, in a neutral periodic cell of the ideal crystal, of fixed size, at 0 K, with no zero-point energy or spin–orbit coupling. The learned potential PET-OMat-S 1.0 proposed starting structures, and gives none of the values. r²SCAN relaxed them with quicker settings: a 2×2×2 k-mesh, a smearing of 0.2 eV, coarser grids, larger cores for a host's late metals, and plane waves that fade out around 390 eV. r²SCAN's energies are single points at those structures, on a 5×5×5 mesh (interpolated from a coarser one) with that cutoff at 450 eV and a search for lower electronic and magnetic states, and are extrapolated from a smearing of 0.1 eV to none. PBEsol, RPBE and optB86b-vdW gave single points on the coarse mesh, with spin only where r²SCAN has moments and with those structures stretched to each one's own lattice, and take r²SCAN's correction for the mesh.", "search": "The potential found 14 forms and tried 38 paths between them. r²SCAN then made 11 relaxations, screened the saddles that could matter by single points, and made 6 climbing-image elastic bands, from bent starts. No saddle's vibrations were calculated. The search allows one vacancy, within 4.7 Å of the guest, and at most one host atom on a wrong site, so it leaves out clusters of vacancies. This is diffusion through the perfect lattice, while in a real film grain boundaries are often much faster.", "definitions": "The migration barrier is the highest saddle of the lowest path found on which the guest can travel without end, over the defect's lowest form. The pair has to travel as a whole, so the vacancy must also get round the guest, or leave it and come back. A binding energy is positive where the two attract. The activation energies are the highest saddle over the lone guest on its site, with and without the cost of making the vacancy, and hold at low temperature while few guests are paired. But where a vacancy costs less than the binding energy, most guests on these sites are paired in equilibrium, so the one with equilibrium vacancies counts from the pair, and equals the migration barrier. Clusters aren't allowed for. A guest that prefers another sort of site has to pay that difference too. A removed host atom goes to a reservoir at either of two limits. Each is where the host meets that pure element (body-centred cubic Mo; diamond-cubic Si) or, if that comes first, where the other element's vacancies cost nothing. Each method has its own limits, which are named as in r²SCAN. These are outer bounds, which ignore antisites, the host's other compounds and any that the guest would form. A relaxation volume is by how much the defect would swell the crystal at a fixed shape (which the bulk modulus also assumes), and directions are on the conventional cell's three axes.", "known_errors": "Against measurements, the main method's activation energies with equilibrium vacancies, taken at a pure element's chemical potential or midway between the two and not at these records' narrower limits, were 51% off on average (2.25 eV, and at worst 101% too high, for Mo in MoSi₂) for 10 cases in TiC, ZrC, NbC, NiAl, MoSi₂, TiSi₂, CoSi₂ and TiN, and 9 were too high. That misses our mark for the values. The other functionals erred alike. The cell's size and the search's limits explain a part. The rest, which wasn't tested, is probably that real samples are off stoichiometry, and diffuse by clusters of defects or along boundaries. So diffusion in a real film may be many decades faster. The barrier wasn't checked apart from the other terms. In tests, a final mesh 1.6 times as dense moved 9 barriers by 0.01 eV on average (0.4% of their size, and 0.03 eV at most), and 21 vacancies' formation energies by 0.03 eV on average (1.4% of their size, and 0.13 eV at most). Cells of twice the size moved 14 barriers by 0.09 eV on average (3.0% of their size, and 0.39 eV at most), and 12 vacancies' formation energies by 0.07 eV on average (2.3% of their size, and 0.29 eV at most). VASP in our DFT code's place moved 7 barriers by 0.01 eV on average (0.3% of their size, and 0.02 eV at most), and 4 vacancies' formation energies by 0.01 eV on average (0.3% of their size, and 0.02 eV at most). The search can miss a lower path or form. Of 53 routes that a test searched again, twice as hard and with other potentials, 4 ended with a saddle or a resting form over 0.1 eV lower, and 2 with one that much higher, by up to 23% of the barrier. Binding energies are less sure in proportion. The denser mesh moved 7 of them by 0.03 eV on average (9% of their size, and 0.06 eV at most), and the larger cells moved 10 by 0.04 eV (10%, and 0.14 eV at most).", "doubts": ["Some of these results are doubtful; see the notes after them."], "host": {"name": "MoSi₂", "structure": "tetragonal MoSi₂ type", "space_group": "I4/mmm (139)", "r²SCAN lattice constants, Å": [3.202, 3.202, 7.819], "r²SCAN bulk modulus, GPa": 219, "supercell": "192 sites, at least 15.01 Å from their images", "formation energy, eV per atom": {"r²SCAN": -0.47, "PBEsol": -0.6, "RPBE": -0.46, "optB86b-vdW": -0.46}, "r²SCAN mean Bader charges, e": {"Mo": 0.15, "Si": -0.08}, "r²SCAN chemical potentials, in eV from the pure elements'": {"Mo-rich": {"Mo": 0.0, "Si": -0.71}, "Si-rich": {"Mo": -1.41, "Si": 0.0}}}, "values": {"migration barrier, eV": {"r²SCAN": 1.1, "PBEsol": 1.06, "RPBE": 0.98, "optB86b-vdW": 0.99}, "binding energy of the lowest pair, eV": {"r²SCAN": 1.27, "PBEsol": 1.11, "RPBE": 1.11, "optB86b-vdW": 1.11}, "activation energy at a fixed concentration of vacancies, eV": {"r²SCAN": -0.17, "PBEsol": -0.05, "RPBE": -0.12, "optB86b-vdW": -0.12}, "r²SCAN binding energy of a pair 4.11 Å apart, partly with the quicker settings, eV": 0.26, "the path's highest hop that moves the guest": {"in which": "the guest moves 1.97 Å", "its top over the lowest pair, eV": {"r²SCAN": 0.49, "PBEsol": 0.44, "RPBE": 0.36, "optB86b-vdW": 0.4}}, "directions": "That barrier is for travel within the (0 0 1) plane or any equivalent. A vacancy that goes further than 4.7 Å from the guest wasn't tried, and might open more directions at that barrier.", "migration barrier in all three dimensions (an upper bound), eV": {"r²SCAN": 2.15, "PBEsol": 1.98, "RPBE": 1.89, "optB86b-vdW": 1.81}, "agreement": "r²SCAN, PBEsol, RPBE and optB86b-vdW put the migration barrier from 0.98 to 1.10 eV, a spread of 11% of r²SCAN's value."}, "rates": {"about": "Each is log₁₀ of a rate in s⁻¹, as ν exp(−E/kT) with that functional's energy. ν is 5.3 THz, the frequency in a sine-shaped well of the limiting hop's r²SCAN height, length and mass. That leaves out the entropy and the number of equivalent hops, which can add two or more decades, and an error of 0.1 eV is 0.75 decades at 400 °C.", "one pair's passages over the highest saddle": {"100 °C": {"r²SCAN": -2.1, "PBEsol": -1.6, "RPBE": -0.6, "optB86b-vdW": -0.7}, "400 °C": {"r²SCAN": 4.5, "PBEsol": 4.8, "RPBE": 5.3, "optB86b-vdW": 5.3}, "800 °C": {"r²SCAN": 7.6, "PBEsol": 7.7, "RPBE": 8.1, "optB86b-vdW": 8.1}}}, "the lowest form, in r²SCAN": {"form": "The guest is on a site of Si, 0.18 Å from its centre. Empty site: Si (2.4 Å from the guest).", "guest's nearest atoms' distances, Å": {"Mo": [2.67, 2.67, 2.67, 2.67, 2.82], "Si": [2.82, 2.82, 2.82, 2.82, 3.23, 3.23, 3.23, 3.23]}, "guest's Bader charge, e": -0.03, "guest's Bader volume, Å³": 19.6, "guest's moment, μB": 0.0, "relaxation volume, Å³": 9.9, "atoms around the guest (x y z from it, Å)": "Mo -1.72 -1.72 -1.10; Mo -1.72 1.72 -1.10; Mo 1.72 -1.72 -1.10; Mo 1.72 1.72 -1.10; Mo 0.00 0.00 2.82; Si -1.67 1.67 1.54; Si -1.67 -1.67 1.54; Si 1.67 1.67 1.54; Si 1.67 -1.67 1.54; Si -3.22 0.00 0.17; Si 0.00 -3.22 0.17; Si 0.00 3.23 0.17; Si 3.23 0.00 0.17"}, "the highest saddle, in r²SCAN": {"on a hop in which": "an atom of Si moves 2.5 Å", "that atom's nearest atoms' distances, Å": {"Si": [2.34, 2.49, 2.99], "Mo": [2.39, 2.51, 2.59], "Bi": [2.8]}, "guest's nearest atoms' distances, Å": {"Mo": [2.67, 2.69, 2.72, 2.76, 2.79], "Si": [2.71, 2.73, 2.76, 2.79, 2.8, 3.17, 3.26, 3.3]}, "guest's Bader charge, e": 0.01, "guest's Bader volume, Å³": 18.3, "guest's moment, μB": 0.0, "relaxation volume, Å³": 12.5, "atoms around the guest (x y z from it, Å)": "Mo 0.08 -0.14 2.67; Mo -1.65 1.52 -1.48; Si 1.69 1.68 1.29; Mo 1.74 1.50 -1.46; Si -1.65 -1.74 1.31; Mo -1.60 -1.74 -1.42; Si 0.05 -0.08 -2.76; Si 1.72 -1.77 1.30; Mo 1.68 -1.74 -1.41; Si -1.34 2.29 0.89; Si -3.17 -0.07 -0.08; Si 3.26 -0.09 -0.09; Si 0.04 -3.29 -0.09"}, "path": {"about": "Energies here are r²SCAN's with the quicker settings, over form A, which is the lowest with the final ones. These hops can be repeated without end, and each round advances the guest by 1.6 Å along [0 1 0] on average.", "forms": {"A": {"energy, eV": 0.0, "form": "The guest is on a site of Si, 0.18 Å from its centre. Empty site: Si (2.4 Å from the guest)."}, "B": {"energy, eV": 0.09, "form": "The guest is on a site of Si, 0.33 Å from its centre. Empty site: Si (2.3 Å from the guest)."}, "C": {"energy, eV": 0.83, "form": "The guest is on a site of Si, 0.1 Å from its centre. Empty site: Si (3.1 Å from the guest)."}}, "hops": [{"from": "B", "to": "C", "in which": "an atom of Si moves 2.5 Å", "top, eV": 1.11}, {"from": "C", "to": "B", "in which": "an atom of Si moves 2.5 Å", "top, eV": 1.11}, {"from": "B", "to": "B", "in which": "the guest moves 1.97 Å", "top, eV": 0.51}]}, "notes_on_the_results": {"doubts": ["In r²SCAN the guest and a vacancy on the Si sites still attract by 0.26 eV when 4.11 Å apart. If that comes from the cell's size, that site's solution, binding and activation energies are off by up to as much."]}, "run_times": ["r²SCAN relaxation of the perfect supercell, in our DFT code (192 atoms): 129 s on 16 vCPUs (AMD EPYC).", "r²SCAN single points at the full cutoff, on the fine mesh with a search for lower electronic states, and on the coarse mesh, in our DFT code, 2 runs (191 to 192 atoms): 674 to 718 s each on 32 vCPUs (AMD EPYC).", "single points in PBEsol, RPBE, optB86b-vdW, in our DFT code, 2 runs (191 to 192 atoms): 216 to 300 s each on 8 vCPUs (AMD EPYC).", "relaxations of a reference crystal or molecule in each functional, in our DFT code, 8 runs (1 to 8 atoms): 5 to 60 s each on 8 vCPUs (AMD EPYC).", "a search for forms and paths with the learned potential PET-OMat-S 1.0, which only proposes structures (191 atoms): 350 s on 8 vCPUs (Intel Xeon).", "a stretch of the search for the lowest path, which is many r²SCAN relaxations and elastic bands, in our DFT code (191 atoms): 200 s on one H100.", "r²SCAN single points at the full cutoff, on the fine mesh with a search for lower electronic states, and on the coarse mesh, in our DFT code, 6 runs (191 to 192 atoms): 49 to 59 s each on one H100.", "single points in PBEsol, RPBE, optB86b-vdW, in our DFT code, 2 runs (191 to 192 atoms): 17 to 37 s each on one H100.", "a search for single sites' forms with the learned potential PET-OMat-S 1.0, which only proposes structures, 2 runs (191 to 192 atoms): 48 to 585 s each on 4 vCPUs (AMD EPYC, Intel Xeon).", "r²SCAN relaxations of one site, in our DFT code, 2 runs (191 to 192 atoms): 144 to 269 s each on 8 vCPUs (AMD EPYC, AMD EPYC 9755)."]}